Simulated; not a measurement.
{"formula": "Mg3Zr2Ga3", "space_group": "Pmmm", "property": "relaxed structure and formation energy", "method": {"name": "r²SCAN", "program": "dft", "known_error": "On alloys and other crystals with few anions or none in our tests, it missed measured formation enthalpies by 0.05 eV per atom and volumes by 1.5% on average. Its competing phases and elements may have used any of our builds. Put on one zero, their energies agreed within 0.13 meV per atom in nine of ten, but about one magnetic run in fifty ended in another state."}, "notes": ["A learned potential took the relaxation's first steps, and DFT finished it. No distortion of lower symmetry was looked for, except any that an order of spins or orbitals brings, so the crystal may be unstable against one.", "The hull is built from a list of measured and predicted phases of these elements, in the same method. Most of those were relaxed by a learned potential and then loosely by DFT, which in a few left the potential's cell as it was.", "In our tests the cohesive energies of 22 transition metals missed by 0.4 eV per atom on average, and a compound carries its elements' errors in proportion.", "The states at the Fermi level are averaged over about 0.1 eV.", "A label such as Mg1 counts that element's sites, in the structure's order.", "The formation energy is relative to hcp Mg, ω-Zr (lower in r²SCAN than its usual form) and α-Ga.", "Our list of phases has no other structure of this formula, so none was compared."], "structure": {"cell": {"a": 4.038, "b": 4.242, "c": 8.689}, "sites": [["Mg", "1a", 0, 0, 0], ["Mg", "1c", 0, 0, 0.5], ["Mg", "1f", 0.5, 0.5, 0], ["Zr", "2r", 0, 0.5, 0.2641], ["Ga", "1h", 0.5, 0.5, 0.5], ["Ga", "2s", 0.5, 0, 0.2467]], "relaxed_in": "r²SCAN", "before_relaxation": {"source": "a guess, made by putting other elements into another crystal's structure, and relaxing or resizing it with learned potentials", "space_group": "Pmmm", "cell": {"a": 4.005, "b": 4.236, "c": 8.76}, "sites": [["Mg", "1a", 0, 0, 0], ["Mg", "1c", 0, 0, 0.5], ["Mg", "1f", 0.5, 0.5, 0], ["Zr", "2r", 0, 0.5, 0.2668], ["Ga", "1h", 0.5, 0.5, 0.5], ["Ga", "2s", 0.5, 0, 0.2452]]}}, "values": {"formation_energy_eV_per_atom": -0.405, "energy_above_hull_meV_per_atom": 24, "cohesive_energy_eV_per_atom": 3.53, "band_gap_eV": 0.0, "states_at_fermi_level_per_eV_per_atom": 0.34, "unenhanced_sommerfeld_coefficient_mJ_per_K2_per_mol_of_atoms": 0.79, "density_g_per_cm3": 5.18, "volume_Å3_per_atom": 18.6, "magnetic_order": "none", "dimensions_of_bonding": 3, "is_polar": false, "nearest_neighbours_Å": {"Zr–Ga": 2.88, "Mg–Ga": 2.93, "Mg–Mg": 2.93}, "neighbours": {"Mg1": "4 Mg at 2.93 Å, 4 Ga at 2.94 Å and 4 Zr at 3.13 Å [cuboctahedron]", "Mg2": "8 Ga (4 at 2.93 and 4 at 2.99 Å) and 4 Zr at 2.95 Å [cuboctahedron]", "Mg3": "4 Mg at 2.93 Å, 4 Ga at 3.02 Å and 4 Zr at 3.06 Å [cuboctahedron]", "Zr": "6 Ga (2 at 2.88 and 4 at 2.93 Å) and 6 Mg (2 at 2.95, 2 at 3.06 and 2 at 3.13 Å) [cuboctahedron]", "Ga1": "4 Zr at 2.88 Å, 4 Mg at 2.93 Å and 4 Ga at 3.06 Å [cuboctahedron]", "Ga2": "4 Zr at 2.93 Å, 6 Mg (2 at 2.94, 2 at 2.99 and 2 at 3.02 Å) and 2 Ga at 3.06 Å [cuboctahedron]"}, "lowest_mixture_of_other_formulas": [{"formula": "Zr2Ga3", "space_group": "Fdd2", "share_of_atoms": 0.625, "formation_energy_eV_per_atom": -0.686, "structure_is_from": "the Materials Project"}, {"formula": "Mg", "share_of_atoms": 0.375}], "energy_above_that_mixture_meV_per_atom": 24}, "notes_on_the_results": {"notes": ["The relaxed crystal is itself among the listed phases, one built by analogy with a form of Zr₂Zn₃Ga₃.", "No lower state came from starting with parallel or opposed spins."]}, "run_times": {"relaxation_and_ground_state": ["The learned potential PET-MAD, first guess at the structure, which DFT may not use (8 atoms): 15 s on 4 vCPUs (Intel Xeon).", "r²SCAN single point, 9 runs (8 atoms): from 7 s (200 k-points, light settings) to 20 s (216 k-points, spin-polarised, light settings) on 4 vCPUs (AMD EPYC), summing to 1.8 min.", "r²SCAN single point, 4 runs (16 atoms, spin-polarised, light settings): from 8 s (100 k-points) to 10 s (120 k-points) on 16 vCPUs (AMD EPYC), summing to 35 s.", "r²SCAN relaxation, 2 runs (8 atoms, 5 steps): 8 s (252 k-points) and 12 s (576 k-points) on 16 vCPUs (AMD EPYC).", "r²SCAN single point with band energies (8 atoms, 294 k-points, bands at 275 k-points): 8 s on 16 vCPUs (AMD EPYC).", "Together these used 25 vCPU-minutes."]}}